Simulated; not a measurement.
{"material": "amorphous Ti₀.₈Er₀.₂O₁.₆₃N₀.₁₈ on monolayer MoS₂", "family": "amorphous insulators on monolayer channels", "design": {"channel": "MoS2", "host": "Ti", "guest": "Er", "share": 0.2, "nitrogen": 0.1}, "what": "one periodic stack of amorphous Ti₀.₈Er₀.₂O₁.₆₃N₀.₁₈ and monolayer MoS₂, with two interfaces", "formula": "Er8Mo12Ti33H8N8O70S24", "method": "A stack is periodic, with one perfect trigonal prismatic sheet of 12 formula units between the two faces of a film of the insulator. The film was melted and quenched alone by the learned potential PET-MAD, with every mass set to 25 u, and four hydrogens on each face, which extra anions balance (two H₂O in an oxide). Restraints kept it within 21 Å, the anions apart, and each hydrogen on an anion near its face. That potential, with D3's dispersion, laid the sheet on the film and set the stack's height. Then r²SCAN+rVV10 relaxed its atoms for up to about eight steps at Γ, and r²SCAN at one other k-point lined up the sheet and the film's middle by the potentials at their atoms. The insulator's edges are medians over 6 cells of the glass alone, which PET-MAD quenched and r²SCAN relaxed. They are from PBE0 with 1/ε∞ of exact exchange, in one snapshot of PET-MAD's zero-point and 300 K vibrations. The sheet is cut from the 2H crystal, as r²SCAN+rVV10 relaxes that. Its edges are the free sheet's in HSE06, each moved as spin–orbit coupling moves r²SCAN's. The code is our DFT code, but for the crystal, the spin–orbit shifts and the glass's ε∞, which are VASP's.", "check_against_measurements": {"summary": "This method failed its check, against 20 barriers for holes by photoemission on MoS₂ and WS₂ of one or more layers. A change of insulator was 1.31 eV off (root mean square), where 0.5 was allowed and predicting no change gives 1.28. The values were 1.0 eV off, and the worst, one each of TiO₂ and ZnO, 2.5 eV. Three changes of channel on silica were 0.95 eV off, against 0.57. Six conduction edges by internal photoemission were from 0.4 eV too low to 1.4 eV too high. These figures are from before hydrogen was tethered to the anions in the melt. The channel's gap, which the barrier for electrons subtracts, is unchecked, as are the density, the permittivity and the bonds.", "properties": {}}, "known_limit": "Where our DFT code holds a lanthanide's 4f shell in the core, it uses pslibrary's PAW files with an added f projector. That projector was set by agreement with VASP, so a repeat in VASP isn't wholly independent.", "caveats": ["The barriers rest on the dipoles of the film's faces, which the potential and the assumed amount of hydrogen set, and the standard errors leave that out. The potential feels no long-range field, and nothing keeps a film unpolarised. So a stack's barriers are for the film's middle, between faces whose own can differ by 2 eV. An insulator that is grown on a sheet may meet it quite differently, and its screening of the sheet's gap isn't included.", "A stack has a gap if r²SCAN gives it over 0.3 eV at its one k-point. The others are averaged in, and the mean is unsound if they are the majority.", "The learned potential treated Er as Y. DFT has Er with its 4f shell in the core, so the edges leave out any 4f levels.", "By our own rule, a cell is partly crystallised if its cations' strongest Bragg peak is over half a perfect crystal's. Glassy ones have 0.15 to 0.4 of it, and some lie between.", "The hybrid's gaps of these glasses can miss those of real films by about 2 eV either way. Silica's is 9.9 eV against a measured 8.9 (Afanas'ev and Stesmans, 2000).", "The quick quench leaves defects in some films, such as molecules of water, or silicon with under four anions."], "against_photoemission": "This very pair wasn't compared. In the check's TiO₂ on monolayer MoS₂, the barrier for holes is within 0.1 eV of one group's measured value. In the check's TiO₂ on multilayer MoS₂, the barrier for holes is 2.49 eV above one group's measured value. Those two groups' measurements conflict by about 2.5 eV, once the calculated change with thickness is allowed for. Nitrogen moves the valence edge, and this design may miss by another amount.", "this_stack": {"electron_barrier_ev": 0.825, "hole_barrier_ev": 1.15, "r2scan_gap_at_one_k_point_ev": 2.129}, "mean_of_all_stacks": {"electron_barrier_ev": 0.804, "hole_barrier_ev": 1.172, "percent_with_a_gap": 93.75}, "partly_crystallised": false, "strongest_bragg_peak_of_the_cations": 0.232, "closest_pair_across_without_hydrogen": {"atoms": "S–O", "angstrom": 2.85}, "hydrogens_on_no_anion": 0, "oxygens_with_two_or_more_hydrogens": 1, "quench_ps": 14.4, "structure_from_learned_potential": {"lattice_angstrom": [[11.0, 0.0, 0.0], [-5.5, 9.526, 0.0], [0.0, 0.0, 26.023]], "sites_fractional": [["Mo", 0.1703, 0.6601, 0.0452], ["S", 0.8366, 0.327, 0.9859], ["S", 0.8371, 0.3278, 0.1053], ["Mo", 0.3371, 0.9948, 0.0453], ["S", 0.0031, 0.6601, 0.9856], ["S", 0.0027, 0.6599, 0.1042], ["Mo", 0.1707, 0.1614, 0.0452], ["S", 0.8365, 0.8274, 0.9855], ["S", 0.8374, 0.8277, 0.1051], ["Mo", 0.3364, 0.4932, 0.0458], ["S", 0.0037, 0.1612, 0.9857], ["S", 0.0042, 0.1612, 0.105], ["Mo", 0.5036, 0.8272, 0.0456], ["S", 0.1702, 0.4933, 0.9858], ["S", 0.1698, 0.494, 0.1052], ["Mo", 0.5034, 0.3275, 0.0456], ["S", 0.1707, 0.9948, 0.9854], ["S", 0.1704, 0.9953, 0.1048], ["Mo", 0.6699, 0.66, 0.0455], ["S", 0.3374, 0.328, 0.9858], ["S", 0.3366, 0.327, 0.1053], ["Mo", 0.8373, 0.9945, 0.0455], ["S", 0.5025, 0.6594, 0.9862], ["S", 0.5033, 0.6606, 0.1054], ["Mo", 0.6704, 0.1616, 0.0459], ["S", 0.3374, 0.8276, 0.9857], ["S", 0.3365, 0.8278, 0.1051], ["Mo", 0.8357, 0.4928, 0.0453], ["S", 0.5044, 0.1617, 0.9859], ["S", 0.5032, 0.1612, 0.1054], ["Mo", 0.0038, 0.8278, 0.0451], ["S", 0.6696, 0.4936, 0.9857], ["S", 0.67, 0.4938, 0.1052], ["Mo", 0.0032, 0.3273, 0.0455], ["S", 0.6705, 0.9956, 0.9865], ["S", 0.6704, 0.9946, 0.1054], ["O", 0.221, 0.7898, 0.5401], ["Ti", 0.0521, 0.7223, 0.7889], ["O", 0.9908, 0.1599, 0.3242], ["Ti", 0.4875, 0.5168, 0.5752], ["O", 0.6723, 0.5146, 0.4403], ["Ti", 0.3335, 0.802, 0.7409], ["O", 0.3332, 0.8077, 0.6651], ["O", 0.4353, 0.288, 0.474], ["O", 0.8847, 0.0669, 0.6141], ["O", 0.3326, 0.9818, 0.6064], ["Ti", 0.6722, 0.1318, 0.476], ["O", 0.3651, 0.9862, 0.3642], ["O", 0.8151, 0.4993, 0.3552], ["O", 0.1432, 0.5743, 0.6176], ["O", 0.5823, 0.1986, 0.5346], ["O", 0.7971, 0.1357, 0.7163], ["Ti", 0.8914, 0.8529, 0.817], ["Ti", 0.6444, 0.0072, 0.7629], ["Ti", 0.7039, 0.8727, 0.6222], ["O", 0.617, 0.5876, 0.7363], ["O", 0.3878, 0.5632, 0.6264], ["O", 0.6006, 0.6117, 0.3442], ["O", 0.0347, 0.8151, 0.8422], ["Ti", 0.1501, 0.5308, 0.4217], ["O", 0.1215, 0.3165, 0.6283], ["O", 0.4007, 0.5093, 0.5173], ["Er", 0.848, 0.6877, 0.5782], ["Ti", 0.3004, 0.2663, 0.6501], ["Ti", 0.0379, 0.0889, 0.5677], ["Ti", 0.7563, 0.7783, 0.7209], ["Ti", 0.3078, 0.1189, 0.3469], ["Ti", 0.6504, 0.3893, 0.6645], ["O", 0.0691, 0.6996, 0.3142], ["O", 0.9322, 0.9208, 0.5398], ["Ti", 0.8178, 0.0783, 0.3718], ["O", 0.1917, 0.0899, 0.3987], ["Er", 0.0872, 0.945, 0.6877], ["O", 0.9718, 0.1017, 0.4155], ["O", 0.6881, 0.1486, 0.8051], ["O", 0.6518, 0.7216, 0.5813], ["O", 0.6702, 0.3605, 0.7332], ["O", 0.1933, 0.014, 0.2943], ["O", 0.0399, 0.1244, 0.7134], ["N", 0.082, 0.3451, 0.8056], ["O", 0.3593, 0.0083, 0.8379], ["Er", 0.0176, 0.3941, 0.5607], ["Ti", 0.3401, 0.8824, 0.4191], ["Er", 0.4684, 0.4352, 0.3929], ["Ti", 0.2043, 0.7734, 0.6112], ["O", 0.7948, 0.5378, 0.6428], ["O", 0.0289, 0.3904, 0.7063], ["O", 0.8501, 0.8464, 0.6567], ["O", 0.7543, 0.1972, 0.3455], ["O", 0.6435, 0.4898, 0.5477], ["O", 0.5989, 0.7753, 0.6796], ["Ti", 0.1026, 0.182, 0.7819], ["O", 0.8799, 0.7813, 0.391], ["O", 0.1869, 0.1018, 0.5118], ["O", 0.055, 0.7856, 0.6268], ["Ti", 0.9435, 0.1992, 0.6701], ["N", 0.4894, 0.0072, 0.7269], ["O", 0.924, 0.7153, 0.4833], ["Ti", 0.6923, 0.3042, 0.373], ["Ti", 0.2764, 0.3126, 0.505], ["Ti", 0.0723, 0.6658, 0.4977], ["N", 0.9205, 0.7925, 0.753], ["N", 0.3233, 0.6134, 0.7225], ["N", 0.7097, 0.2976, 0.4443], ["Ti", 0.6985, 0.519, 0.7906], ["Er", 0.0254, 0.9492, 0.4553], ["Ti", 0.2456, 0.536, 0.7897], ["O", 0.0863, 0.3912, 0.3763], ["O", 0.2918, 0.2933, 0.3397], ["O", 0.7169, 0.674, 0.8341], ["N", 0.1952, 0.6711, 0.7975], ["O", 0.9845, 0.0442, 0.8251], ["Er", 0.8667, 0.3342, 0.7682], ["O", 0.8777, 0.7879, 0.2811], ["O", 0.0141, 0.5897, 0.4259], ["Ti", 0.6122, 0.3639, 0.4952], ["O", 0.6181, 0.8337, 0.8843], ["O", 0.7296, 0.9123, 0.3397], ["O", 0.4715, 0.9898, 0.4685], ["N", 0.607, 0.9845, 0.6127], ["O", 0.5081, 0.4309, 0.651], ["O", 0.4852, 0.8388, 0.7936], ["Er", 0.4526, 0.1807, 0.7712], ["O", 0.1381, 0.5302, 0.4924], ["O", 0.3562, 0.3145, 0.5757], ["O", 0.0962, 0.2596, 0.5282], ["O", 0.1029, 0.8217, 0.21], ["O", 0.8826, 0.5374, 0.7935], ["O", 0.186, 0.85, 0.7378], ["Ti", 0.577, 0.7415, 0.8235], ["Ti", 0.1888, 0.4847, 0.6665], ["N", 0.7317, 0.8763, 0.7754], ["O", 0.3, 0.6992, 0.4036], ["Ti", 0.0613, 0.8376, 0.2754], ["O", 0.5131, 0.2704, 0.3596], ["O", 0.2584, 0.3681, 0.4356], ["Ti", 0.4723, 0.005, 0.6533], ["O", 0.9501, 0.5575, 0.5456], ["O", 0.3368, 0.1582, 0.6908], ["Ti", 0.8541, 0.6195, 0.4211], ["O", 0.8613, 0.2908, 0.6248], ["O", 0.7157, 0.0349, 0.4312], ["O", 0.1477, 0.0893, 0.6195], ["O", 0.5734, 0.374, 0.821], ["O", 0.2588, 0.1815, 0.7902], ["O", 0.2963, 0.3835, 0.7033], ["O", 0.8085, 0.1922, 0.5283], ["O", 0.59, 0.2107, 0.6361], ["Ti", 0.7604, 0.7659, 0.3352], ["Ti", 0.7031, 0.1702, 0.5893], ["Ti", 0.46, 0.5685, 0.692], ["O", 0.1912, 0.8723, 0.4541], ["Ti", 0.1328, 0.2447, 0.3805], ["O", 0.4067, 0.5752, 0.8235], ["Er", 0.3437, 0.0359, 0.5252], ["H", 0.1552, 0.6989, 0.3201], ["H", 0.0492, 0.7459, 0.1863], ["H", 0.0001, 0.2186, 0.2955], ["H", 0.9025, 0.5409, 0.3352], ["H", 0.262, 0.9747, 0.8472], ["H", 0.0754, 0.3341, 0.8449], ["H", 0.3721, 0.9271, 0.8385], ["H", 0.5977, 0.9082, 0.8897]]}, "structure_after_r2scan": {"lattice_angstrom": [[11.0, 0.0, 0.0], [-5.5, 9.526, 0.0], [0.0, 0.0, 26.023]], "sites_fractional": [["Mo", 0.1972, 0.6906, 0.0191], ["S", 0.8636, 0.3581, 0.9589], ["S", 0.8644, 0.3579, 0.0792], ["Mo", 0.3643, 0.0245, 0.0188], ["S", 0.0304, 0.69, 0.9593], ["S", 0.0308, 0.6909, 0.0793], ["Mo", 0.1975, 0.191, 0.0186], ["S", 0.8657, 0.8575, 0.9595], ["S", 0.8646, 0.8581, 0.079], ["Mo", 0.3638, 0.5237, 0.0191], ["S", 0.0307, 0.1913, 0.9585], ["S", 0.031, 0.1909, 0.0787], ["Mo", 0.5307, 0.8576, 0.0191], ["S", 0.1975, 0.5241, 0.9588], ["S", 0.197, 0.5238, 0.079], ["Mo", 0.5304, 0.3576, 0.019], ["S", 0.1975, 0.0239, 0.9587], ["S", 0.1981, 0.025, 0.0788], ["Mo", 0.6976, 0.6909, 0.0191], ["S", 0.3642, 0.3578, 0.9586], ["S", 0.3635, 0.3569, 0.0789], ["Mo", 0.8644, 0.0246, 0.0188], ["S", 0.53, 0.69, 0.9595], ["S", 0.5306, 0.6908, 0.0791], ["Mo", 0.6972, 0.192, 0.0194], ["S", 0.364, 0.8571, 0.9589], ["S", 0.364, 0.8577, 0.0789], ["Mo", 0.8639, 0.5242, 0.0193], ["S", 0.5311, 0.1917, 0.9589], ["S", 0.5302, 0.1912, 0.0791], ["Mo", 0.0314, 0.8575, 0.0192], ["S", 0.6972, 0.5241, 0.959], ["S", 0.697, 0.5243, 0.0791], ["Mo", 0.0305, 0.3575, 0.0189], ["S", 0.6969, 0.0265, 0.9598], ["S", 0.6976, 0.0246, 0.0791], ["O", 0.2102, 0.7818, 0.5478], ["Ti", 0.0392, 0.7245, 0.7974], ["O", 0.9786, 0.1456, 0.3343], ["Ti", 0.4814, 0.5079, 0.583], ["O", 0.6554, 0.4956, 0.4505], ["Ti", 0.3254, 0.8029, 0.7505], ["O", 0.3208, 0.8046, 0.6754], ["O", 0.4231, 0.2624, 0.4844], ["O", 0.8757, 0.0652, 0.6202], ["O", 0.327, 0.9741, 0.6123], ["Ti", 0.6639, 0.12, 0.4856], ["O", 0.3503, 0.9698, 0.3714], ["O", 0.8009, 0.485, 0.3652], ["O", 0.1396, 0.5696, 0.6255], ["O", 0.5734, 0.1813, 0.5432], ["O", 0.7918, 0.1362, 0.7238], ["Ti", 0.8721, 0.8538, 0.8265], ["Ti", 0.6413, 0.0075, 0.7701], ["Ti", 0.698, 0.8619, 0.6283], ["O", 0.6055, 0.5745, 0.7431], ["O", 0.3789, 0.5504, 0.6329], ["O", 0.5872, 0.5908, 0.3558], ["O", 0.0154, 0.8134, 0.8509], ["Ti", 0.1346, 0.521, 0.4297], ["O", 0.115, 0.3126, 0.6364], ["O", 0.3952, 0.4942, 0.5241], ["Er", 0.8408, 0.677, 0.5858], ["Ti", 0.2857, 0.2565, 0.6568], ["Ti", 0.0258, 0.0754, 0.5746], ["Ti", 0.7506, 0.7656, 0.7263], ["Ti", 0.2909, 0.0992, 0.3526], ["Ti", 0.644, 0.3827, 0.671], ["O", 0.0519, 0.6847, 0.3169], ["O", 0.9177, 0.9061, 0.5476], ["Ti", 0.8062, 0.0617, 0.3829], ["O", 0.1729, 0.0663, 0.4044], ["Er", 0.0778, 0.9384, 0.6957], ["O", 0.9612, 0.0842, 0.4255], ["O", 0.6988, 0.1441, 0.8151], ["O", 0.6457, 0.7073, 0.5877], ["O", 0.6611, 0.3498, 0.7394], ["O", 0.1765, 0.9946, 0.2997], ["O", 0.0355, 0.1212, 0.7189], ["N", 0.0752, 0.3454, 0.8127], ["O", 0.3628, 0.0159, 0.842], ["Er", 0.0145, 0.3872, 0.5702], ["Ti", 0.327, 0.8703, 0.4273], ["Er", 0.4569, 0.4102, 0.4021], ["Ti", 0.1956, 0.7674, 0.6195], ["O", 0.7873, 0.539, 0.6525], ["O", 0.0216, 0.3852, 0.7143], ["O", 0.8461, 0.8449, 0.6631], ["O", 0.7438, 0.1803, 0.355], ["O", 0.637, 0.4739, 0.5581], ["O", 0.5899, 0.7568, 0.6832], ["Ti", 0.0975, 0.1828, 0.7871], ["O", 0.8664, 0.766, 0.401], ["O", 0.173, 0.0856, 0.5195], ["O", 0.0468, 0.781, 0.635], ["Ti", 0.9379, 0.1957, 0.6775], ["N", 0.4837, 0.0068, 0.7351], ["O", 0.9109, 0.702, 0.4934], ["Ti", 0.6818, 0.2881, 0.3817], ["Ti", 0.2671, 0.2963, 0.514], ["Ti", 0.0616, 0.6541, 0.5069], ["N", 0.9133, 0.7886, 0.7607], ["N", 0.3197, 0.6091, 0.732], ["N", 0.6999, 0.2843, 0.453], ["Ti", 0.6887, 0.5049, 0.7965], ["Er", 0.0142, 0.9323, 0.464], ["Ti", 0.2404, 0.5373, 0.7996], ["O", 0.0798, 0.3759, 0.3878], ["O", 0.2821, 0.2748, 0.3482], ["O", 0.7011, 0.6563, 0.8363], ["N", 0.1875, 0.672, 0.8053], ["O", 0.974, 0.0455, 0.8282], ["Er", 0.8639, 0.3314, 0.776], ["O", 0.8589, 0.771, 0.2902], ["O", 0.0005, 0.5794, 0.4346], ["Ti", 0.601, 0.3476, 0.5054], ["O", 0.712, 0.8657, 0.8728], ["O", 0.7166, 0.8944, 0.3513], ["O", 0.46, 0.9796, 0.4758], ["N", 0.6003, 0.9742, 0.622], ["O", 0.4979, 0.4193, 0.6595], ["O", 0.484, 0.8395, 0.8032], ["Er", 0.4392, 0.1758, 0.7751], ["O", 0.1282, 0.5198, 0.5006], ["O", 0.3468, 0.3016, 0.5843], ["O", 0.0894, 0.2507, 0.5372], ["O", 0.0731, 0.8118, 0.2113], ["O", 0.8758, 0.5313, 0.8002], ["O", 0.1797, 0.8531, 0.748], ["Ti", 0.5721, 0.7364, 0.826], ["Ti", 0.1836, 0.4811, 0.6761], ["N", 0.719, 0.8665, 0.775], ["O", 0.2861, 0.6874, 0.4121], ["Ti", 0.0403, 0.8219, 0.2786], ["O", 0.5012, 0.251, 0.3692], ["O", 0.2527, 0.3424, 0.444], ["Ti", 0.4649, 0.9995, 0.6608], ["O", 0.9414, 0.5458, 0.5553], ["O", 0.3224, 0.1466, 0.6978], ["Ti", 0.8377, 0.6037, 0.4315], ["O", 0.8576, 0.2906, 0.6325], ["O", 0.7065, 0.0185, 0.4427], ["O", 0.1341, 0.0782, 0.6272], ["O", 0.5628, 0.3587, 0.8267], ["O", 0.2526, 0.1805, 0.7968], ["O", 0.2851, 0.3764, 0.7103], ["O", 0.8061, 0.1899, 0.5364], ["O", 0.5851, 0.2025, 0.643], ["Ti", 0.745, 0.7472, 0.3456], ["Ti", 0.7012, 0.1616, 0.5979], ["Ti", 0.4537, 0.5592, 0.6992], ["O", 0.1789, 0.8616, 0.4624], ["Ti", 0.123, 0.2256, 0.3899], ["O", 0.3987, 0.578, 0.8363], ["Er", 0.3344, 0.0252, 0.5317], ["H", 0.1412, 0.6897, 0.3216], ["H", 0.0159, 0.7466, 0.1849], ["H", 0.9838, 0.2065, 0.3068], ["H", 0.887, 0.5284, 0.3443], ["H", 0.2677, 0.9823, 0.8543], ["H", 0.0657, 0.3327, 0.852], ["H", 0.394, 0.9537, 0.8557], ["H", 0.7217, 0.9579, 0.8762]]}, "definitions": "The barrier for holes is the channel's valence edge less the insulator's, and that for electrons is the insulator's conduction edge less the channel's. By our own rule, the glass's valence edge passes over one filled level for every 20 anions, which in oxides usually puts it 0.2 to 0.7 eV under the highest, and with nitrogen can put it further. Its conduction edge passes over up to as many empty levels that are spread over fewer than ten atoms.", "run_times": ["r²SCAN and HSE06 on the channel in our DFT code, 2 runs (3 to 12 atoms): 8 to 30 s each on 16 vCPUs (AMD EPYC, Intel Xeon).", "melt, quench and vibrations of the glass with PET-MAD, 6 runs (104 atoms): 1,837 to 2,797 s each on 4 vCPUs (AMD EPYC).", "r²SCAN relaxation of the glass in our DFT code, 6 runs (104 atoms): 182 to 659 s each on 16 vCPUs (AMD EPYC).", "levels of the glass in our DFT code, once with HSE06 and twice with dielectric-dependent PBE0, 6 runs (104 atoms): 311 to 528 s each on 16 vCPUs (AMD EPYC, Intel Xeon).", "melt and quench of the film with PET-MAD, 16 runs (127 atoms): 792 to 2,170 s each on 4 vCPUs (AMD EPYC, Intel Xeon).", "relaxation of the sheet on the film with PET-MAD and D3, 16 runs (163 atoms): 271 to 661 s each on 4 vCPUs (AMD EPYC, Intel Xeon).", "r²SCAN+rVV10 relaxation of the stack in our DFT code, 16 runs (163 atoms): 82 to 175 s each on 16 vCPUs (AMD EPYC)."]}